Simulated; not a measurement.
{"formula": "C12H10Cl2N6O8", "space_group": "P-1", "property": "Bader charges", "method": {"name": "r²SCAN+rVV10, with Bader's analysis of the density", "program": "our DFT code", "known_error": "In our tests on over 100 crystals, our DFT code's and VASP's mean charges of an element differed by 0.01 e in the median, and by about 0.3 e at most, in perchlorates, where our DFT code's match a calculation with all the electrons."}, "notes": ["Sites are numbered by element in the order of the structure's list, and are given only where an element's atoms differ by 0.05 e or more.", "A Bader charge is not an oxidation state: in a salt it's usually smaller, and in an alloy it also counts how the atoms share the space.", "Our own script averages the atoms' charges, and gives any maximum of the density on a bond between two like atoms of a non-metal or metalloid to those atoms."], "caution": "The crystal's structure or ground state is in some doubt; see the notes after the results.", "structure": {"cell": {"a": 5.406, "b": 8.479, "c": 8.635, "alpha": 86.99, "beta": 87.43, "gamma": 84.06}, "sites": [["C", "2i", 0.0793, 0.3971, 0.164], ["C", "2i", 0.1086, 0.2339, 0.1551], ["C", "2i", 0.1184, 0.5332, 0.7468], ["C", "2i", 0.2347, 0.7914, 0.6713], ["C", "2i", 0.2786, 0.6284, 0.6646], ["C", "2i", 0.3779, 0.9025, 0.5792], ["H", "2i", 0.0202, 0.9763, 0.7737], ["H", "2i", 0.1475, 0.4053, 0.7402], ["H", "2i", 0.2101, 0.4666, 0.1001], ["H", "2i", 0.2525, 0.1708, 0.0847], ["H", "2i", 0.4342, 0.5789, 0.5941], ["O", "2i", 0.0656, 0.8371, 0.1445], ["O", "2i", 0.3492, 0.6823, 0.3058], ["O", "2i", 0.421, 0.6925, 0.0331], ["O", "2i", 0.4654, 0.9185, 0.1763], ["N", "2i", 0.0456, 0.8546, 0.7628], ["N", "2i", 0.263, 0.0478, 0.5476], ["N", "2i", 0.3889, 0.1488, 0.4662], ["Cl", "2i", 0.3282, 0.7819, 0.1652]], "relaxed_in": "r²SCAN+rVV10", "starting_structure": "a measured one from the Crystallography Open Database"}, "values": {"mean_charges_e": {"C": 0.38, "H": 0.23, "O": -1.05, "N": -0.83, "Cl": 3.31}, "charges_of_unlike_sites_e": {"C1": 0.04, "C2": 0.52, "C3": 0.01, "C4": 0.52, "C5": 0.06, "C6": 1.11, "H1": 0.54, "H2": 0.13, "H3": 0.14, "H4": 0.19, "H5": 0.13, "N1": -1.35, "N2": -0.57, "N3": -0.57}, "mean_basin_volumes_Å3": {"C": 9.6, "H": 4.8, "O": 16.5, "N": 13.3, "Cl": 5.5}}, "ground_state": {"method": "r²SCAN+rVV10", "program": "our DFT code", "energy_above_hull_meV_per_atom": 697, "magnetic_order": "none"}, "notes_on_the_results": {"notes": ["The remaining notes are on the crystal's structure and ground state.", "Its volume ends 6% smaller than in the measured structure from which it began. The calculation leaves out thermal and zero-point expansion.", "In our tests on crystals of molecules, so narrow a gap in r²SCAN+rVV10 was typically 25 to 40% narrower than HSE06's, which may itself be too narrow."]}, "run_times": {"this_property": ["Our DFT code, r²SCAN+rVV10 single point with Bader charges (38 atoms, 112 k-points): 26 s on 16 vCPUs (AMD EPYC)."]}}